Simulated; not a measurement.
{"formula": "CsRb2Tl3Cl6", "space_group": "C2/m", "property": "band gap", "method": {"name": "HSE06, without phonons or spin–orbit coupling, but for the values that name the coupling", "program": "dft", "known_error": "In our tests on ten halides of Tl or Pb, HSE06 without spin–orbit coupling missed the measured gap by 0.3 eV on average, either way."}, "notes": ["The change that spin–orbit coupling makes to the gap is from HSE06 made self-consistent with it.", "In our tests on five halides of Tl or Pb, HSE06's gap with the coupling was 0.4 to 1.0 eV narrower than the measured one.", "Coordinates of k are in the reciprocal axes of the conventional cell."], "values": {"band_gap_eV": 4.35, "gap_type": "indirect", "valence_top_at": "zone-boundary point k = (0.5, 0.5, −0.5)", "conduction_bottom_at": "zone-boundary point k = (1, 0, −0.5)", "least_direct_gap_eV": 4.5, "least_direct_gap_at": "zone-boundary point k = (1, 0, −0.5)", "band_gap_with_spin_orbit_eV": 4.16, "least_direct_gap_with_spin_orbit_eV": 4.31}, "structure": {"cell": {"a": 19.996, "b": 4.617, "c": 9.203, "beta": 102.21}, "sites": [["Cs", "2a", 0, 0, 0], ["Rb", "4i", 0.3321, 0, 0.6587], ["Tl", "2c", 0, 0, 0.5], ["Tl", "4i", 0.3339, 0, 0.1638], ["Cl", "4i", 0.1663, 0, 0.5935], ["Cl", "4i", 0.1749, 0, 0.0924], ["Cl", "4i", 0.4977, 0, 0.7331]], "relaxed_in": "r²SCAN+rVV10", "starting_structure": "a calculated one from the Alexandria database"}, "ground_state": {"method": "r²SCAN+rVV10", "program": "dft", "energy_above_hull_meV_per_atom": 34, "band_gap_eV": 3.72, "band_gap_with_spin_orbit_eV": 3.53, "magnetic_order": "none"}, "run_times": {"this_property": ["HSE06 single point with band energies, 2 runs (12 atoms): 9 s (10 k-points, bands at 1 k-point) and 49 s (15 k-points, bands at 6 k-points) on 16 vCPUs.", "HSE06+SOC single point with band energies (12 atoms, 10 k-points, bands at 1 k-point): 27 s on 16 vCPUs (AMD EPYC).", "Together these used 23 vCPU-minutes."]}}